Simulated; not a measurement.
{"formula": "Ca2YPd3", "space_group": "Cmmm", "property": "electric field gradients and quadrupole couplings", "method": {"name": "r²SCAN", "program": "our DFT code", "known_error": "In our tests on 74 crystals, 83 quadrupole couplings of various elements lay typically 10% from the measured ones, and within 25% four times in five, though small ones can be far off."}, "notes": ["The gradients are for atoms at rest. Vzz is the tensor's principal value of largest size. A coupling is the size of eQVzz/h, for the isotope's tabulated quadrupole moment Q (Stone, IAEA, INDC(NDS)-0833, 2021). A site's number counts its element's sites in the structure's order."], "caution": "Some of these results are doubtful; see the notes after them.", "structure": {"cell": {"a": 4.947, "b": 14.852, "c": 7.051}, "sites": [["Ca", "2a", 0, 0, 0], ["Ca", "2d", 0, 0, 0.5], ["Ca", "4i", 0, 0.3333, 0], ["Y", "4j", 0, 0.3366, 0.5], ["Pd", "4l", 0, 0.5, 0.2569], ["Pd", "8n", 0, 0.1728, 0.2689]], "relaxed_in": "r²SCAN", "starting_structure": "a calculated one from the Alexandria database"}, "values": {"sites": {"Ca1": {"Vzz_1e21_V_per_m2": 0.68, "asymmetry": 0.49, "Vzz_axis": "along b", "isotope": "43Ca", "quadrupole_coupling_size_MHz": 0.671, "highest_NQR_line_MHz": 0.14}, "Ca2": {"Vzz_1e21_V_per_m2": 0.39, "asymmetry": 0.15, "Vzz_axis": "along c", "isotope": "43Ca", "quadrupole_coupling_size_MHz": 0.382, "highest_NQR_line_MHz": 0.082}, "Ca3": {"Vzz_1e21_V_per_m2": -0.57, "asymmetry": 0.93, "Vzz_axis": "along c", "isotope": "43Ca", "quadrupole_coupling_size_MHz": 0.567, "highest_NQR_line_MHz": 0.11}, "Y": {"Vzz_1e21_V_per_m2": 0.98, "asymmetry": 0.01}, "Pd1": {"Vzz_1e21_V_per_m2": -1.27, "asymmetry": 0.84, "isotope": "105Pd", "quadrupole_coupling_size_MHz": 20.3, "highest_NQR_line_MHz": 5.51}, "Pd2": {"Vzz_1e21_V_per_m2": -0.77, "asymmetry": 0.48, "isotope": "105Pd", "quadrupole_coupling_size_MHz": 12.2, "highest_NQR_line_MHz": 3.52}}}, "ground_state": {"method": "r²SCAN", "program": "our DFT code", "energy_above_hull_meV_per_atom": 0, "magnetic_order": "none"}, "notes_on_the_results": {"notes": ["At Ca1, a coarser mesh of k-points changes the gradient by 10%.", "At Ca2, a coarser mesh of k-points changes the gradient by 19%.", "The gradient at Pd1 and Pd2 is what is left of large parts that cancel. In our repeats of gradients over 0.3 × 10²¹ V/m² that passed our other checks, our DFT code's and VASP's sizes differed by over a quarter at 3 of 36 sites of Pd and 12 of 55 of Pt.", "At Y, Pd1 and Pd2, a coarser mesh of k-points may change the gradient by up to a quarter, or by 0.04 × 10²¹ V/m² where it is small.", "Where the asymmetry is near 1, Vzz's sign and axis say little."]}, "run_times": {"this_property": ["Our DFT code, r²SCAN single point with electric field gradients, 2 runs (12 atoms): 11 s (360 k-points) and 20 s (756 k-points) on 16 vCPUs (AMD EPYC)."]}}